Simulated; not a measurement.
{"title": "Co-reactant's ligand exchange, on amorphous HfO₂ with 6.7 OH per nm²: first AlMe₃ monomer binds at O–H and loses Me as CH₄; and in this step H₂O replaces the grafted group's Me with OH, releasing CH₄", "sort": "co-reactant's ligand exchange", "process": "Steps of this sort occur in a co-reactant's half-cycle of atomic layer deposition. These molecules and this surface are one of many combinations that were calculated for comparison, and need not be a working process.", "equation": "O–AlMe₂* + H₂O → O–AlMe(OH)* + CH₄", "notation": "A star marks what is bound to the surface. The atoms before a grafted atom count the surface's hydrogens that its ligands have taken, and it may be bonded to more. Me is methyl.", "surface": "amorphous HfO₂ with 6.7 OH per nm², carrying the product of O–H* + AlMe₃ → O–AlMe₂* + CH₄. Its Al atom is bonded to one O and one OH of the face's own", "molecules": ["AlMe₃, trimethylaluminium (TMA)", "H₂O, water", "CH₄, methane"], "series": [{"series": "on several surfaces: first AlMe₃ monomer binds at X–H and loses Me as CH₄; and in this step H₂O replaces the grafted group's Me with OH, releasing CH₄", "what_changes": "the surface", "here": "amorphous HfO₂ with 6.7 OH per nm²"}, {"series": "on amorphous HfO₂ with 6.7 OH per nm²: first AlL₃ binds at O–H and loses L as HL; and in this step H₂O replaces the grafted group's L with OH, releasing HL", "what_changes": "the ligand L", "here": "Me"}, {"series": "on amorphous HfO₂ with 6.7 OH per nm²: first a precursor of Al binds at O–H and loses Me as CH₄; and in this step H₂O replaces the grafted group's Me with OH, releasing CH₄", "what_changes": "the rest of the precursor", "here": "AlMe₃ monomer"}], "method": {"slab": "The slab was cut from a glass that the learned potential PET-MAD-S 1.6 quenched from the melt, and that r²SCAN+rVV10 relaxed to zero stress. Its lower part is held, and carries three split water molecules. That potential placed the water, and annealed the slab, and r²SCAN+rVV10 then chose among several forms. This is one patch of 1.2 nm² of one glass, whose sites differ from each other and from other patches'. For this record DFT relaxed all but the 49 held atoms of the slab's 113 (AlHf₂₈C₂H₁₉O₆₃), in a periodic cell of 11.05 by 10.82 Å at 92° (1.19 nm²) that is 27.5 Å high.", "dft": "Plane-wave PAW DFT in our DFT code, with a cutoff of 540 eV (around which the plane waves fade out), the Γ point alone, Gaussian smearing of 0.01 eV and a dipole correction. Each gas is one molecule in a box, at the same cutoff. Structures were converged on r²SCAN+rVV10's own forces, to 0.03 eV/Å unless a doubt says otherwise, by our optimiser, in which a learned potential only chooses the next point. Each energy is then a single point with a search for lower electronic states, magnetic ones included. The values in HSE06-D3(BJ), rev-vdW-DF2, RPBE and ωB97M-V are such single points on r²SCAN+rVV10's structures, and not those methods' own minima or saddles. RPBE has no dispersion term, so can put a state that dispersion binds, as it does a large adsorbed molecule, far too high.", "search": "Paths were searched with the potential PET-MAD (PET-MAD-S 1.6, learned from r²SCAN without spin), with D3(BJ) added. From 7 choices of reacting atoms it relaxed 219 poses with the bonds half made, tried to climb from 32 of them to saddles, and drove the bonds from 20 other starts, and found 37 paths, repeats included. The choices were of these sorts: at the grafted Al, with the molecule's hydrogen going straight to the Me; at the grafted Al, with the molecule's proton passed on by an OH bonded to two Hf; at the grafted Al, with the molecule's proton passed on by an OH bonded to one Hf; at the grafted Al, with the molecule's proton passed on by an OH bonded to one Al and one Hf. A second learned potential made 169 further searches for saddles and relaxed 200 poses of the adsorbed gas. 6 of the lowest paths were then tried in DFT. The record gives one that runs downhill from the gas if there is one, and otherwise the lowest, preferring those without side reactions. Each saddle has a negative curvature in DFT, and was followed down on both sides. A lower path, or another reaction altogether, may exist. Any barrier between the gas and the path's start wasn't searched for in DFT.", "zero_point_terms": "They are harmonic, from the vibrations of 16 atoms at and around the reacting bonds, with all the others held. Each is for r²SCAN+rVV10's own states, and needn't suit a method whose value is between others.", "warnings": "The optimiser's points go through the program's interface for dynamics, which can warn of a trajectory's energy whenever the search jumps to an unrelated structure. A real change of electronic state at a given structure shows against its single point, and is then listed as a doubt."}, "known_errors": ["This sort of step missed our check against measurements. Against 4 measured apparent activation energies, of silanes with silica's OH and of water with Al–CH₃, with zero-point terms added, r²SCAN+rVV10 was off by 0.27 eV on average (31% of their mean size), and too low in 2. On the same structures the error was 0.26 eV (30%) in HSE06-D3(BJ), 0.28 eV (33%) in rev-vdW-DF2, 0.48 eV (56%) in RPBE. Of 5 differences over 0.3 eV between those cases, r²SCAN+rVV10 had the right sign in 3, and was off by 0.45 eV (55%) on average. One reference was measured in supercritical CO₂, and one is our slope through two measured rates. No barrier of a metal precursor, or on a nitride, was checked. As a rough test of energies, one molecule's ligand exchanges in r²SCAN+rVV10 released this share of a whole cycle's measured heat, which includes the film's condensation: 72% for Al₂O₃.", "In 97 random steps of this kind, searched with one potential, a second search with twice the tries found a path more than 0.1 eV lower, or one with no barrier, in 16, where barriers averaged 0.9 eV. Three slower ones hadn't ended, and neither search can find a mechanism that wasn't among its routes.", "On our structures, mostly of non-metals, VASP's single points repeated 133 of r²SCAN+rVV10's barriers to 0.008 eV on average (1% of their mean size), and 159 reaction energies to 0.012 eV (1%). A finer k-mesh moved such values by under 0.01 eV on average (under 1%), and by 0.17 eV at most.", "Energies are electronic ones, extrapolated to no smearing, with no zero-point, thermal or entropy terms and no spin–orbit coupling. They hold for this slab and coverage, and the slab's size wasn't varied for this case."], "doubts": ["Some of these results are doubtful; see the notes after them."], "reacting_bonds": {"site_and_mechanism": "at the grafted Al, with the molecule's proton passed on by an OH bonded to one Al and one Hf", "bonds_to_form": ["Al105–O114", "H115–O102", "H103–C110"], "bonds_to_break": ["O114–H115", "O102–H103", "Al105–C110"]}, "outcome": "4 saddles were found on the path.", "values": [{"quantity": "barrier", "definition": "The energy of saddle 2 less that of the adsorbed complex. It's the path's largest rise from a minimum to a later saddle. The path itself starts 0.53 eV above the latter, and no barrier between those two was calculated. In HSE06-D3(BJ), RPBE and ωB97M-V, another of the path's saddles or minima gives a larger value, which is the one given.", "eV": {"r²SCAN+rVV10": 0.91, "HSE06-D3(BJ)": 0.92, "rev-vdW-DF2": 0.78, "RPBE": 0.59, "ωB97M-V": 1.03}, "agreement": "The slab's 4 methods with dispersion span 0.25 eV, or 27% of r²SCAN+rVV10's value.", "zero_point_term_to_add_eV": {"r²SCAN+rVV10": -0.01}}, {"quantity": "saddle's energy from the gas", "definition": "The energy of saddle 2 less that of the reactants apart. It's negative where the saddle lies below the gas's level. In HSE06-D3(BJ), RPBE and ωB97M-V, another of the path's saddles or minima gives a larger value, which is the one given.", "eV": {"r²SCAN+rVV10": 0.09, "HSE06-D3(BJ)": 0.22, "rev-vdW-DF2": 0.17, "RPBE": 0.64, "ωB97M-V": 0.3}, "agreement": "The slab's 4 methods with dispersion agree on the sign, and span 0.21 eV. RPBE, without dispersion, has the same sign as r²SCAN+rVV10.", "zero_point_term_to_add_eV": {"r²SCAN+rVV10": 0.11}}, {"quantity": "reverse barrier", "definition": "The energy of saddle 2 less that of the path's end. It's the largest such rise on the way back from the path's end. In HSE06-D3(BJ), RPBE and ωB97M-V, another of the path's saddles or minima gives a larger value, which is the one given.", "eV": {"r²SCAN+rVV10": 1.22, "HSE06-D3(BJ)": 1.25, "rev-vdW-DF2": 1.25, "RPBE": 1.37, "ωB97M-V": 1.31}, "agreement": "The slab's 4 methods with dispersion span 0.09 eV, or 7% of r²SCAN+rVV10's value.", "zero_point_term_to_add_eV": {"r²SCAN+rVV10": 0.04}}, {"quantity": "largest rise", "definition": "Each method's own largest rise from one state to a later one, between the reactants and the products, among the states that it calculated. In r²SCAN+rVV10 it's from the adsorbed complex to saddle 2.", "eV": {"r²SCAN+rVV10": 0.91, "HSE06-D3(BJ)": 0.92, "rev-vdW-DF2": 0.78, "RPBE": 0.64, "ωB97M-V": 1.03}, "agreement": "The slab's 4 methods with dispersion span 0.25 eV, or 27% of r²SCAN+rVV10's value.", "zero_point_term_to_add_eV": {"r²SCAN+rVV10": -0.01}}, {"quantity": "adsorption energy", "definition": "The energy of the adsorbed complex less that of the reactants apart. It's negative where the gas binds, before it reacts. Only places near the reacting sites were searched.", "eV": {"r²SCAN+rVV10": -0.82, "HSE06-D3(BJ)": -0.7, "rev-vdW-DF2": -0.61, "RPBE": 0.05, "ωB97M-V": -0.73}, "agreement": "The slab's 4 methods with dispersion agree on the sign, and span 0.21 eV, or 26% of r²SCAN+rVV10's value. RPBE, without dispersion, has the opposite sign to r²SCAN+rVV10.", "zero_point_term_to_add_eV": {"r²SCAN+rVV10": 0.13}}, {"quantity": "reaction energy", "definition": "The energy of the products apart less that of the reactants apart. It's negative where the step releases energy. The surface after was relaxed from this path's end, and may not be in its lowest form.", "eV": {"r²SCAN+rVV10": -0.93, "HSE06-D3(BJ)": -0.8, "rev-vdW-DF2": -0.91, "RPBE": -0.82, "ωB97M-V": -0.8}, "agreement": "The slab's 4 methods with dispersion agree on the sign, and span 0.13 eV, or 14% of r²SCAN+rVV10's value. RPBE, without dispersion, has the same sign as r²SCAN+rVV10.", "zero_point_term_to_add_eV": {"r²SCAN+rVV10": 0.03}}, {"quantity": "reaction energy to the lowest product found", "definition": "The same equation's energy, to the lowest product of a separate search over sites and conformers, which a learned potential proposed and DFT relaxed. No path to that product was calculated. This case's series take this value. Its route or site, before it relaxed: at the grafted Al, with the molecule's hydrogen going straight to the Me. In it Al105 is bonded to O94, O102, O114 and C110; O114 is bonded to H116, Al105 and Hf71.", "eV": {"r²SCAN+rVV10": -2.17, "HSE06-D3(BJ)": -1.98, "rev-vdW-DF2": -2.0, "RPBE": -1.42, "ωB97M-V": -2.14}, "agreement": "The slab's 4 methods with dispersion agree on the sign, and span 0.19 eV, or 9% of r²SCAN+rVV10's value. RPBE, without dispersion, has the same sign as r²SCAN+rVV10."}, {"quantity": "reaction energy before anything leaves", "definition": "The energy of the path's end less that of the reactants apart.", "eV": {"r²SCAN+rVV10": -1.14, "HSE06-D3(BJ)": -1.03, "rev-vdW-DF2": -1.08, "RPBE": -0.73, "ωB97M-V": -1.01}, "agreement": "The slab's 4 methods with dispersion agree on the sign, and span 0.13 eV, or 11% of r²SCAN+rVV10's value. RPBE, without dispersion, has the same sign as r²SCAN+rVV10.", "zero_point_term_to_add_eV": {"r²SCAN+rVV10": 0.08}}, {"quantity": "desorption energy of what leaves", "definition": "The energy of the products apart less that of the path's end. It includes the surface's relaxation afterwards, and no barrier to it was searched for.", "eV": {"r²SCAN+rVV10": 0.2, "HSE06-D3(BJ)": 0.23, "rev-vdW-DF2": 0.16, "RPBE": -0.09, "ωB97M-V": 0.21}, "agreement": "The slab's 4 methods with dispersion agree on the sign, and span 0.07 eV, or 35% of r²SCAN+rVV10's value. RPBE, without dispersion, has the opposite sign to r²SCAN+rVV10.", "zero_point_term_to_add_eV": {"r²SCAN+rVV10": -0.04}}], "rate_constants": {"about": "log₁₀ of rates in s⁻¹ over one saddle at one site, by harmonic transition-state theory. Each takes its method's energies, and r²SCAN+rVV10's quantum vibrations of the atoms that the zero-point terms cover, with those under 50 cm⁻¹ raised to that. The spread is that of the methods with dispersion. It isn't the whole error, since tunnelling, other paths, anharmonic motion and the other atoms' entropy are left out. None is given where a barrier is too low for the theory, or from a molecule that the method binds by under 3kT. They haven't been checked against measurements, and aren't rates of growth or etching.", "tables": [{"of": "From the gas over saddle 2. It's for a free site and an ideal gas at 1 Torr, and holds while adsorbed molecules mostly desorb again. None is given where they would mostly fill the site. In RPBE and ωB97M-V another saddle or minimum gives a larger rise, so there the step is probably slower.", "rates": [{"celsius": 100, "log10_per_second": {"r²SCAN+rVV10": -0.8, "HSE06-D3(BJ)": -2.2, "rev-vdW-DF2": -1.9, "RPBE": -7.8, "ωB97M-V": -1.3}, "spread_in_decades": 1.4}, {"celsius": 200, "log10_per_second": {"r²SCAN+rVV10": -0.3, "HSE06-D3(BJ)": -1.4, "rev-vdW-DF2": -1.2, "RPBE": -5.8, "ωB97M-V": -0.7}, "spread_in_decades": 1.1}, {"celsius": 300, "log10_per_second": {"r²SCAN+rVV10": 0.0, "HSE06-D3(BJ)": -0.9, "rev-vdW-DF2": -0.7, "RPBE": -4.5, "ωB97M-V": -0.3}, "spread_in_decades": 0.9}, {"celsius": 400, "log10_per_second": {"r²SCAN+rVV10": 0.3, "HSE06-D3(BJ)": -0.5, "rev-vdW-DF2": -0.3, "RPBE": -3.6, "ωB97M-V": 0.0}, "spread_in_decades": 0.8}]}, {"of": "From the adsorbed complex over saddle 2. The molecule can desorb instead, so this doesn't rank gases by how readily they react. In RPBE and ωB97M-V another saddle or minimum gives a larger rise, so there the step is probably slower.", "rates": [{"celsius": 100, "log10_per_second": {"r²SCAN+rVV10": 0.5, "HSE06-D3(BJ)": 0.7, "rev-vdW-DF2": 2.2, "RPBE": null, "ωB97M-V": 1.3}, "spread_in_decades": 1.7}, {"celsius": 200, "log10_per_second": {"r²SCAN+rVV10": 3.2, "HSE06-D3(BJ)": 3.3, "rev-vdW-DF2": 4.5, "RPBE": null, "ωB97M-V": 3.8}, "spread_in_decades": 1.3}, {"celsius": 300, "log10_per_second": {"r²SCAN+rVV10": 4.9, "HSE06-D3(BJ)": 5.0, "rev-vdW-DF2": 6.0, "RPBE": null, "ωB97M-V": 5.4}, "spread_in_decades": 1.1}, {"celsius": 400, "log10_per_second": {"r²SCAN+rVV10": 6.1, "HSE06-D3(BJ)": 6.2, "rev-vdW-DF2": 7.0, "RPBE": null, "ωB97M-V": 6.5}, "spread_in_decades": 0.9}]}, {"of": "Backwards from the path's end over saddle 2. The molecule can desorb instead, so this doesn't rank gases by how readily they react. In RPBE and ωB97M-V another saddle or minimum gives a larger rise, so there the step is probably slower.", "rates": [{"celsius": 100, "log10_per_second": {"r²SCAN+rVV10": -5.7, "HSE06-D3(BJ)": -5.6, "rev-vdW-DF2": -6.0, "RPBE": null, "ωB97M-V": -4.4}, "spread_in_decades": 1.6}, {"celsius": 200, "log10_per_second": {"r²SCAN+rVV10": -2.2, "HSE06-D3(BJ)": -2.1, "rev-vdW-DF2": null, "RPBE": null, "ωB97M-V": -1.2}}, {"celsius": 300, "log10_per_second": {"r²SCAN+rVV10": 0.1, "HSE06-D3(BJ)": 0.1, "rev-vdW-DF2": null, "RPBE": null, "ωB97M-V": 0.9}}, {"celsius": 400, "log10_per_second": {"r²SCAN+rVV10": null, "HSE06-D3(BJ)": 1.7, "rev-vdW-DF2": null, "RPBE": null, "ωB97M-V": null}}]}]}, "notes": ["Where two minima follow each other on the path, the saddle between them wasn't located. They can differ in conformation or in bonding."], "states": {"about": "All of these are r²SCAN+rVV10's, unless a key names another method. An atom's number is its place in the cell, and a bonded neighbour is any atom within about 1.3 times the sum of the covalent radii, which at a saddle can be a mere contact. Energies count from the surface before the step, with any arriving gas far away. An imaginary wavenumber is from DFT's curvature along a direction that the optimiser's model gave, so its size is a lower limit. Stiff vibrations are the harmonic ones above 1300 cm⁻¹, of the atoms around the reacting bonds alone. A slab's gap and edges are those of the whole thin slab at its k-points, surface states and underside included, so they aren't the material's own. Where a molecule has no bound empty level, its LUMO is a state of its box. The dipole is the whole cell's, and is positive where its positive end is on top.", "in_order": [{"state": "the surface before the step", "is": "a minimum", "lengths_Å": {"H103–C110": 3.34, "O102–H103": 0.96, "Al105–C110": 1.96}, "bonded_neighbours_Å": {"O102": "H103 0.96, Al105 1.86, Hf55 2.18", "H103": "O102 0.96", "Al105": "O94 1.79, O102 1.86, C106 1.96, C110 1.96", "C110": "H112 1.09, H113 1.10, H111 1.10, Al105 1.96"}, "bader_charges_e": {"O102": -1.39, "H103": 0.59, "Al105": 2.47, "C110": -0.72}, "gap_eV": {"r²SCAN+rVV10": 4.28, "HSE06-D3(BJ)": 5.27}, "band_edges_from_the_vacuum_eV": {"r²SCAN+rVV10": {"highest_filled": -5.97, "lowest_empty": -1.68}, "HSE06-D3(BJ)": {"highest_filled": -6.61, "lowest_empty": -1.34}}, "dipole_e_Å": 0.26}, {"state": "the arriving gas", "is": "a molecule of H₂O", "lengths_Å": {"O114–H115": 0.96}, "stiff_vibrations_per_cm": [1642, 3811, 3913], "bonded_neighbours_Å": {"O114": "H115 0.96, H116 0.96", "H115": "O114 0.96"}, "bader_charges_e": {"O114": -1.13, "H115": 0.57}, "homo_lumo_gap_eV": {"r²SCAN+rVV10": 7.22, "HSE06-D3(BJ)": 7.97}}, {"state": "the adsorbed complex", "is": "a minimum off the path, the lowest that was found with the gas whole, which may lie at another site", "energy_eV": -0.82, "lengths_Å": {"O114–H115": 1.01, "O114–Hf73": 2.41, "H115–O99": 1.62}, "bonded_neighbours_Å": {"Hf73": "O59 2.00, O63 2.08, O76 2.10, O77 2.13, O67 2.24, O66 2.32, O114 2.41", "O99": "H100 0.96, Hf71 2.03", "O114": "H116 0.96, H115 1.01, Hf73 2.41", "H115": "O114 1.01"}, "bader_charges_e": {"Hf73": 2.71, "O99": -1.28, "O114": -1.24, "H115": 0.65, "sum over the atoms from the gas": 0.0}, "gap_eV": {"r²SCAN+rVV10": 4.33, "HSE06-D3(BJ)": 5.26}, "dipole_e_Å": 0.4, "other_bonds_since_the_reactants": "Hf73–O114 formed"}, {"state": "the path's start", "is": "a minimum", "energy_eV": -0.29, "lengths_Å": {"Al105–O114": 3.7, "H115–O102": 1.85, "H103–C110": 3.15, "O114–H115": 0.97, "O102–H103": 0.96, "Al105–C110": 1.97}}, {"state": "intermediate 1", "is": "a minimum", "energy_eV": -0.7, "lengths_Å": {"Al105–O114": 4.3, "H115–O102": 2.75, "H103–C110": 3.78, "O114–H115": 0.99, "O102–H103": 0.97, "Al105–C110": 1.96}}, {"state": "saddle 1", "is": "a saddle", "energy_eV": 0.04, "lengths_Å": {"Al105–O114": 2.22, "H115–O102": 2.54, "H103–C110": 3.02, "O114–H115": 0.98, "O102–H103": 0.96, "Al105–C110": 1.98}, "angles_deg": {"H115–O114–Al105": 106, "C110–Al105–O114": 118, "O114–H115–O102": 77, "H103–O102–H115": 97, "O102–H103–C110": 74, "Al105–C110–H103": 56}, "imaginary_wavenumber_per_cm": 59, "bonded_neighbours_Å": {"O102": "H103 0.96, Al105 1.94, Hf55 2.09", "H103": "O102 0.96", "Al105": "O94 1.85, O102 1.94, O114 2.22, C110 1.98, C106 2.00", "C110": "H113 1.10, H111 1.10, H112 1.10, Al105 1.98", "O114": "H116 0.96, H115 0.98, Al105 2.22", "H115": "O114 0.98"}, "bader_charges_e": {"O102": -1.35, "H103": 0.58, "Al105": 2.49, "C110": -0.69, "O114": -1.25, "H115": 0.63}, "gap_eV": {"r²SCAN+rVV10": 3.67, "HSE06-D3(BJ)": 4.61}, "dipole_e_Å": 0.18}, {"state": "intermediate 2", "is": "a minimum", "energy_eV": 0.02, "lengths_Å": {"Al105–O114": 2.03, "H115–O102": 2.55, "H103–C110": 2.8, "O114–H115": 0.99, "O102–H103": 0.96, "Al105–C110": 1.99}}, {"state": "saddle 2", "is": "a saddle", "energy_eV": 0.09, "lengths_Å": {"Al105–O114": 1.98, "H115–O102": 1.97, "H103–C110": 2.86, "O114–H115": 0.97, "O102–H103": 0.96, "Al105–C110": 1.97}, "angles_deg": {"H115–O114–Al105": 107, "C110–Al105–O114": 119, "O114–H115–O102": 110, "H103–O102–H115": 114, "O102–H103–C110": 86, "Al105–C110–H103": 69}, "imaginary_wavenumber_per_cm": 138, "bonded_neighbours_Å": {"O102": "H103 0.96, Hf55 2.08, Al105 2.30", "H103": "O102 0.96", "Al105": "O94 1.81, O114 1.98, O102 2.30, C110 1.97, C106 2.00", "C110": "H111 1.09, H113 1.10, H112 1.10, Al105 1.97", "O114": "H116 0.96, H115 0.97, Al105 1.98", "H115": "O114 0.97"}, "bader_charges_e": {"O102": -1.31, "H103": 0.57, "Al105": 2.48, "C110": -0.69, "O114": -1.28, "H115": 0.64}, "gap_eV": {"r²SCAN+rVV10": 3.91, "HSE06-D3(BJ)": 4.83}, "dipole_e_Å": 0.22, "other_bonds_since_the_reactants": "O102–Al105 parted"}, {"state": "intermediate 3", "is": "a minimum", "energy_eV": -0.29, "lengths_Å": {"Al105–O114": 1.87, "H115–O102": 1.29, "H103–C110": 4.84, "O114–H115": 1.12, "O102–H103": 0.96, "Al105–C110": 1.97}, "other_bonds_since_the_reactants": "O102–Al105 parted"}, {"state": "intermediate 4", "is": "a minimum", "energy_eV": -0.34, "lengths_Å": {"Al105–O114": 1.88, "H115–O102": 1.3, "H103–C110": 5.44, "O114–H115": 1.11, "O102–H103": 0.96, "Al105–C110": 1.97}, "other_bonds_since_the_reactants": "O102–Al105 parted"}, {"state": "saddle 3", "is": "a saddle", "energy_eV": -0.21, "lengths_Å": {"Al105–O114": 1.81, "H115–O102": 1.09, "H103–C110": 3.72, "O114–H115": 1.32, "O102–H103": 0.96, "Al105–C110": 1.98}, "angles_deg": {"H115–O114–Al105": 104, "C110–Al105–O114": 110, "O114–H115–O102": 162, "H103–O102–H115": 109, "O102–H103–C110": 80, "Al105–C110–H103": 73}, "imaginary_wavenumber_per_cm": 197, "bonded_neighbours_Å": {"O102": "H103 0.96, H115 1.09, Hf55 2.20", "H103": "O102 0.96", "Al105": "O114 1.81, O94 1.83, C106 1.97, C110 1.98", "C110": "H112 1.10, H111 1.10, H113 1.10, Al105 1.98", "O114": "H116 0.95, Al105 1.81", "H115": "O102 1.09"}, "bader_charges_e": {"O102": -1.27, "H103": 0.6, "Al105": 2.48, "C110": -0.69, "O114": -1.4, "H115": 0.67}, "gap_eV": {"r²SCAN+rVV10": 4.11, "HSE06-D3(BJ)": 5.06}, "dipole_e_Å": 0.3, "other_bonds_since_the_reactants": "O102–Al105 parted"}, {"state": "intermediate 5", "is": "a minimum", "energy_eV": -0.27, "lengths_Å": {"Al105–O114": 1.83, "H115–O102": 1.05, "H103–C110": 2.85, "O114–H115": 1.42, "O102–H103": 0.96, "Al105–C110": 1.99}, "other_bonds_since_the_reactants": "O102–Al105 parted"}, {"state": "saddle 4", "is": "a saddle", "energy_eV": 0.08, "lengths_Å": {"Al105–O114": 1.77, "H115–O102": 0.97, "H103–C110": 1.42, "O114–H115": 1.94, "O102–H103": 1.23, "Al105–C110": 2.12}, "angles_deg": {"H115–O114–Al105": 91, "C110–Al105–O114": 108, "O114–H115–O102": 129, "H103–O102–H115": 99, "O102–H103–C110": 176, "Al105–C110–H103": 68}, "imaginary_wavenumber_per_cm": 940, "bonded_neighbours_Å": {"O102": "H115 0.97, H103 1.23, Hf55 2.17", "H103": "O102 1.23", "Al105": "O114 1.77, O94 1.77, C106 1.96, C110 2.12", "C110": "H112 1.09, H111 1.09, H113 1.10, Al105 2.12", "O114": "H116 0.96, Al105 1.77", "H115": "O102 0.97"}, "bader_charges_e": {"O102": -1.26, "H103": 0.46, "Al105": 2.49, "C110": -0.64, "O114": -1.42, "H115": 0.61}, "gap_eV": {"r²SCAN+rVV10": 4.29, "HSE06-D3(BJ)": 5.34}, "dipole_e_Å": 0.47, "other_bonds_since_the_reactants": "O102–Al105 parted"}, {"state": "the path's end", "is": "a minimum", "energy_eV": -1.14, "lengths_Å": {"Al105–O114": 1.78, "H115–O102": 0.96, "H103–C110": 1.09, "O114–H115": 2.57, "O102–H103": 3.02, "Al105–C110": 4.4}, "bonded_neighbours_Å": {"O102": "H115 0.96, Hf55 1.95", "H103": "C110 1.09", "Al105": "O114 1.78, O94 1.79, O82 1.90, C106 1.95", "C110": "H112 1.09, H113 1.09, H103 1.09, H111 1.09", "O114": "H116 0.96, Al105 1.78", "H115": "O102 0.96"}, "bader_charges_e": {"O102": -1.25, "H103": 0.01, "Al105": 2.52, "C110": -0.02, "O114": -1.4, "H115": 0.59}, "gap_eV": {"r²SCAN+rVV10": 4.33, "HSE06-D3(BJ)": 5.31}, "dipole_e_Å": 0.3, "other_bonds_since_the_reactants": "Hf24–O51 and O82–Al105 formed, and O51–Hf55, Hf74–O82 and O102–Al105 parted"}, {"state": "the surface after the step", "is": "a minimum", "lengths_Å": {"Al105–O114": 1.78, "H115–O102": 0.96, "O114–H115": 2.63}, "stiff_vibrations_per_cm": [1450, 1456, 3005, 3071, 3076, 3862, 3896], "bonded_neighbours_Å": {"O102": "H115 0.96, Hf55 1.95", "Al105": "O114 1.78, O94 1.79, O82 1.90, C106 1.95", "O114": "H116 0.96, Al105 1.78", "H115": "O102 0.96"}, "bader_charges_e": {"O102": -1.25, "Al105": 2.52, "O114": -1.4, "H115": 0.59}, "gap_eV": {"r²SCAN+rVV10": 4.33, "HSE06-D3(BJ)": 5.32}, "band_edges_from_the_vacuum_eV": {"r²SCAN+rVV10": {"highest_filled": -6.04, "lowest_empty": -1.7}, "HSE06-D3(BJ)": {"highest_filled": -6.73, "lowest_empty": -1.42}}, "dipole_e_Å": 0.26, "other_bonds_since_the_reactants": "Hf24–O51 and O82–Al105 formed, and O51–Hf55, Hf74–O82 and O102–Al105 parted"}, {"state": "the leaving gas", "is": "a molecule of CH₄", "lengths_Å": {"H103–C110": 1.09}, "bonded_neighbours_Å": {"H103": "C110 1.09", "C110": "H103 1.09, H113 1.09, H112 1.09, H111 1.09"}, "bader_charges_e": {"H103": -0.01, "C110": 0.02}, "homo_lumo_gap_eV": {"r²SCAN+rVV10": 9.73, "HSE06-D3(BJ)": 10.18}}]}, "structures": {"about": "Positions in Å of the reacting groups and the atoms that hold them, with the vacuum along +z. The slab is periodic in its plane, so two bonded atoms may be printed a cell apart. The minima and saddles are r²SCAN+rVV10's.", "the path's start": "Hf55 4.13 4.62 16.68; O82 3.16 10.61 16.69; O94 3.04 6.42 17.09; O102 4.39 5.21 18.81; H103 4.26 4.46 19.40; Al105 3.12 6.61 18.87; C106 3.90 8.31 19.44; C110 1.49 5.92 19.74; H111 1.40 4.83 19.76; H112 1.39 6.26 20.78; H113 0.60 6.29 19.22; O114 6.76 6.54 19.48; H115 5.99 5.97 19.34; H116 7.52 5.95 19.56", "saddle 1": "Hf55 4.17 4.61 16.70; O82 3.13 10.67 16.66; O94 3.13 6.46 17.12; O102 4.72 5.36 18.56; H103 5.11 4.93 19.32; Al105 3.47 6.80 18.91; C106 2.96 8.73 19.11; C110 2.37 5.81 20.22; H111 2.28 4.73 20.03; H112 2.78 5.90 21.24; H113 1.35 6.21 20.28; O114 5.46 7.54 19.55; H115 6.03 7.53 18.75; H116 5.38 8.47 19.79", "saddle 2": "Hf55 4.17 4.60 16.74; O82 3.15 10.61 16.68; O94 3.11 6.48 17.13; O102 4.72 5.29 18.63; H103 4.76 4.66 19.35; Al105 3.10 6.90 18.89; C106 2.24 8.69 19.10; C110 2.19 5.65 20.12; H111 2.37 4.58 19.97; H112 2.48 5.87 21.15; H113 1.11 5.81 20.09; O114 4.87 7.64 19.39; H115 5.54 7.03 19.04; H116 5.07 8.53 19.09", "saddle 3": "Hf55 4.14 4.66 16.70; O82 3.14 10.64 16.68; O94 3.01 6.44 17.18; O102 5.06 5.19 18.63; H103 5.09 4.47 19.26; Al105 2.56 7.08 18.84; C106 1.73 8.87 19.01; C110 1.57 5.60 19.71; H111 2.16 4.68 19.84; H112 1.23 5.89 20.71; H113 0.67 5.33 19.15; O114 4.22 7.22 19.55; H115 4.83 6.12 19.16; H116 4.59 7.94 20.05", "saddle 4": "Hf55 4.15 4.61 16.72; O82 3.14 10.62 16.70; O94 3.01 6.44 17.16; O102 4.83 5.11 18.72; H103 3.85 5.46 19.37; Al105 3.11 7.28 18.72; C106 1.81 8.68 19.13; C110 2.71 5.77 20.16; H111 2.91 4.75 20.51; H112 2.78 6.41 21.04; H113 1.66 5.74 19.84; O114 4.80 7.77 18.90; H115 5.37 5.91 18.81; H116 5.03 8.57 19.36", "the path's end": "Hf55 4.18 5.05 16.95; O82 2.97 10.12 16.86; O94 3.14 7.01 17.03; O102 4.81 5.56 18.72; H103 1.92 5.38 19.57; Al105 3.30 8.56 17.89; C106 2.12 8.74 19.44; C110 0.85 5.25 19.45; H111 0.57 4.21 19.59; H112 0.33 5.85 20.20; H113 0.54 5.59 18.46; O114 5.03 8.80 18.25; H115 5.03 6.39 19.15; H116 5.23 9.13 19.13"}, "notes_on_the_results": {"doubts": ["The path's start lies 0.53 eV above the adsorbed complex. No path up to it was converged, so a higher saddle may lie there. Or a much easier way may start from that complex.", "By the path's end, Hf24–O51 formed too. The equation doesn't show that, and the energies include it.", "In the adsorbed complex, from which the barrier counts, the gas is bonded to Hf73 and not to the reacting site. It binds there by 0.82 eV in r²SCAN+rVV10, so much of that value may be its release, and not the reaction's own barrier."]}, "run_times": ["search for the lowest product with the learned potential PET-MAD and D3(BJ), 2 runs (116 to 118 atoms): 486 to 500 s each on 16 vCPUs (AMD EPYC).", "first guesses at the step's saddles with the learned potential PET-MAD and D3(BJ), 2 runs (116 to 118 atoms): 338 to 468 s each on 16 vCPUs (AMD EPYC, Intel Xeon).", "relaxations with a learned potential, and not DFT, 3 runs (111 to 116 atoms): 48 to 57 s each on one shared H100.", "checks of the proposed structures with the learned potential PET-MAD and D3(BJ), 3 runs (116 to 118 atoms): 63 to 569 s each on 8 vCPUs (AMD EPYC, Intel Xeon).", "r²SCAN+rVV10 relaxation in our DFT code, with the learned potential PET-MAD choosing the steps, 16 runs (105 to 116 atoms): 55 to 220 s each on 16 vCPUs (AMD EPYC, Intel Xeon).", "r²SCAN+rVV10 single point in our DFT code, with a search for lower electronic states, 27 runs (105 to 116 atoms): 77 to 354 s each on 16 vCPUs (AMD EPYC, AMD EPYC 9755, Intel Xeon, Intel Xeon 6975P-C).", "r²SCAN+rVV10 relaxation of a molecule in our DFT code, with the learned potential PET-MAD choosing the steps, 4 runs (3 to 13 atoms): 12 to 27 s each on 8 vCPUs (AMD EPYC).", "r²SCAN+rVV10 single point of a molecule in our DFT code, with a search for lower electronic states, 4 runs (3 to 13 atoms): 15 to 34 s each on 8 vCPUs (AMD EPYC, AMD EPYC 9755).", "search for the step's paths with the learned potential PET-MAD and D3(BJ) (116 atoms): 5,071 s on 16 vCPUs (Intel Xeon).", "searches for saddles and their ends with a learned potential, and not DFT, 3 runs (116 atoms): 27 to 499 s each on one shared H100.", "turning groups about their bonds, with no energies: 3 s on 4 vCPUs (AMD EPYC).", "r²SCAN+rVV10 search for saddles and their ends in our DFT code, with the learned potential PET-MAD choosing the steps (116 atoms): 10,065 s on 16 vCPUs (Intel Xeon).", "rev-vdW-DF2 single point in our DFT code, with a search for lower electronic states, 2 runs (111 to 113 atoms): 91 to 102 s each on 16 vCPUs (AMD EPYC 9755, Intel Xeon).", "RPBE single point in our DFT code, with a search for lower electronic states, 2 runs (111 to 113 atoms): 47 to 210 s each on 16 vCPUs (AMD EPYC, Intel Xeon).", "HSE06-D3(BJ) single point in our DFT code, with a search for lower electronic states, 2 runs (111 to 113 atoms): 22 to 23 s each on one H100.", "ωB97M-V single point in our DFT code, with a search for lower electronic states, 2 runs (111 to 113 atoms): 40 s each on one H100.", "rev-vdW-DF2 single point of a molecule in our DFT code, with a search for lower electronic states, 2 runs (3 to 5 atoms): 11 to 18 s each on 8 vCPUs (AMD EPYC, AMD EPYC 9755).", "RPBE single point of a molecule in our DFT code, with a search for lower electronic states, 2 runs (3 to 5 atoms): 6 to 8 s each on 8 vCPUs (AMD EPYC, AMD EPYC 9755).", "HSE06-D3(BJ) single point of a molecule in our DFT code, with a search for lower electronic states, 2 runs (3 to 5 atoms): 12 to 18 s each on 8 vCPUs (AMD EPYC, AMD EPYC 9755).", "ωB97M-V single point of a molecule in our DFT code, with a search for lower electronic states, 2 runs (3 to 5 atoms): 34 to 76 s each on 8 vCPUs (AMD EPYC, AMD EPYC 9755).", "rev-vdW-DF2 single points on 7 structures in our DFT code, with a search for lower electronic states (116 atoms): 852 s on 16 vCPUs (Intel Xeon).", "RPBE single points on 7 structures in our DFT code, with a search for lower electronic states (116 atoms): 489 s on 16 vCPUs (AMD EPYC 9755).", "HSE06-D3(BJ) single points on 7 structures in our DFT code, with a search for lower electronic states (116 atoms): 135 s on one H100.", "ωB97M-V single points on 7 structures in our DFT code, with a search for lower electronic states (116 atoms): 310 s on one H100.", "r²SCAN+rVV10 force constants by finite differences in our DFT code, 8 runs (111 to 116 atoms): 788 to 1,994 s each on 16 vCPUs (AMD EPYC, AMD EPYC 9755, Intel Xeon, Intel Xeon 6975P-C).", "r²SCAN+rVV10 force constants by finite differences in our DFT code, 2 runs (3 to 5 atoms): 35 to 123 s each on 8 vCPUs (AMD EPYC, AMD EPYC 9755)."]}